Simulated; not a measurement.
{"formula": "K2AuSb", "space_group": "Cmcm", "property": "dielectric response", "method": {"name": "r²SCAN perturbation theory for the field, and r²SCAN+rVV10 finite displacements for the vibrations, at 0 K", "program": "dft", "known_error": "In our tests against measurements, in r²SCAN, electronic permittivities over 5, in transition metals' compounds, were typically 16% too high (12 crystals), and static ones under 20 in those compounds were 13% off (10, mostly measured at room temperature)."}, "notes": ["In our tests on crystals that have gaps under 1.5 eV and no Pb or Bi, the electronic permittivity was up to 40% off.", "The indices and the reflectance, at normal incidence, hold well below the gap and above the vibrations, and the polarisability is by Clausius and Mossotti's relation. A single permittivity is a mean over directions, and the single index and the reflectance follow from the mean electronic permittivity. The principal indices are listed lowest first, and the birefringence is their spread.", "Tensors have x along a and y in the plane of a and b, and a Born tensor is that of the atom at its site's listed position, with a row for each direction of the field.", "The listed frequencies are harmonic, at Γ and transverse, with each degenerate set given once. Stability away from Γ wasn't calculated.", "The values leave out spin–orbit coupling.", "The remaining notes are on the crystal's structure and ground state.", "Without spin–orbit coupling, a narrow gap in r²SCAN+rVV10 of a compound of Sb, Te, Hg or Tl can be too wide as well as too narrow."], "caution": "Some of these results are doubtful; see the notes after them.", "values": {"static_permittivity": 11.7, "electronic_permittivity": 6.99, "ionic_permittivity": 4.74, "refractive_index": 2.64, "principal_refractive_indices": [2.192, 2.755, 2.927], "birefringence": 0.735, "reflectance_below_the_gap": 0.203, "electronic_polarisability_Å3_per_formula_unit": 20.9, "static_permittivity_tensor": [[8.12, 0, 0], [0, 14.4, 0], [0, 0, 12.7]], "electronic_permittivity_tensor": [[4.8, 0, 0], [0, 7.59, 0], [0, 0, 8.57]], "born_charges_e": [{"site": "K", "mean": 1.09, "tensor": [[1.13, 0.09, 0], [0.28, 1.1, 0], [0, 0, 1.04]]}, {"site": "Au", "mean": 0.03, "tensor": [[-0.92, 0, 0], [0, 0.63, -0.74], [0, -1.91, 0.37]]}, {"site": "Sb", "mean": -2.21, "tensor": [[-1.34, 0, 0], [0, -2.83, 0], [0, 0, -2.45]]}], "infrared_active_frequencies_cm-1": [36, 55, 56, 78, 85, 104, 128, 132, 157, 183], "permittivity_that_each_adds": [0.8, 0.01, 0.46, 1.0, 1.25, 0.32, 0.01, 0.33, 0.37, 0.2], "other_optical_frequencies_cm-1": [36, 55, 84, 84, 85, 98, 109, 128, 131, 136, 162], "highest_polar_longitudinal_frequency_cm-1": 191}, "structure": {"cell": {"a": 10.383, "b": 7.841, "c": 6.458}, "sites": [["K", "8g", 0.1701, 0.3329, 0.25], ["Au", "4a", 0, 0, 0], ["Sb", "4c", 0, 0.7308, 0.25]], "relaxed_in": "r²SCAN+rVV10", "starting_structure": "a calculated one from the Materials Project"}, "ground_state": {"method": "r²SCAN+rVV10", "program": "dft", "energy_above_hull_meV_per_atom": 0, "magnetic_order": "none"}, "notes_on_the_results": {"notes": ["The least direct gap is only 1.28 eV in r²SCAN+rVV10, whose gaps are usually too narrow, so the electronic permittivity and the figures that grow with it may be too large. In our tests r²SCAN's ε∞ was 7% above measurement in GaAs, but 29% in Cu₂O, whose band edge has d states.", "Of the 4.74 that the ions add to the mean permittivity, 1.25 comes from the vibration at 85 cm⁻¹ (kinetic energy 81% K and 15% Au), 1.00 from that at 78 cm⁻¹ (78% K and 18% Au) and 0.80 from that at 36 cm⁻¹ (83% Au and 15% Sb). The polar vibrations' mean frequency, weighted by what each adds and taken over inverse squares, is 64 cm⁻¹.", "The lowest optical vibration's kinetic energy is 83% Au and 15% Sb, and the highest one's 50% Sb and 45% Au.", "The structure's symmetry forbids piezoelectricity."]}, "run_times": {"this_property": ["r²SCAN+rVV10 finite-difference Γ-point phonons with their ground state (8 atoms, 105 k-points): 61 s on 16 vCPUs (AMD EPYC).", "r²SCAN DFPT permittivity and Born charges with their ground state (8 atoms, 105 k-points, further k-points of its own for the field's response): 35 s on 16 vCPUs (Intel Xeon).", "Together these used 26 vCPU-minutes."]}}